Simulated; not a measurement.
{"material": "amorphous Zn₇₄Ga₂₆ oxide", "nominal_atomic_percent": {"Ga": 12.21, "O": 53.05, "Zn": 34.74}, "how_its_cells_were_made": "The learned potential PET-MAD-S 1.6 cooled 6 melts of about 98 atoms (starting temperature 2700 to 3100 K) at 60 to 69 K/ps, with its pressure corrected to DFT's, to 45% of their starting temperature, and then to 300 K in a few ps. VASP, in r²SCAN+rVV10 without spin, then relaxed each glass's atoms and volume at 0 K. Springs kept the hot anions from pairing. So fast a quench leaves more disorder than a real glass has, and the composition may really crystallise or unmix.", "cell": "Number 3 of 6. One cell's values scatter about the glass's.", "atoms_in_the_cell": {"Ga": 12, "O": 52, "Zn": 34}, "structure": {"method": "A learned potential's quench, last relaxed in r²SCAN+rVV10 by our DFT code.", "cubic_cell_side_angstrom": 10.756, "positions_angstrom": {"Ga": [[7.48, 7.98, 10.29], [2.69, 8.43, 4.71], [7.5, 3.86, 3.99], [8.83, 3.48, 8.57], [6.1, 2.52, 7.41], [7.12, 5.52, 6.75], [6.68, 5.69, 1.77], [9.6, 6.79, 8.07], [2.06, 0.51, 3.81], [0.34, 8.72, 2.5], [1.81, 7.46, 7.64], [3.03, 1.48, 1.02]], "O": [[9.3, 7.73, 9.65], [0.6, 2.7, 6.06], [7.84, 6.96, 1.03], [5.65, 8.76, 1.7], [3.07, 6.93, 3.78], [0.38, 1.1, 3.53], [0.53, 6.15, 7.83], [6.35, 1.13, 0.83], [10.54, 3.13, 8.86], [3.8, 2.8, 10.74], [8.28, 2.24, 4.45], [8.06, 4.63, 2.41], [2.66, 4.34, 2.17], [10.47, 9.81, 1.17], [5.67, 4.77, 0.5], [3.36, 6.81, 0.83], [9.65, 0.24, 9.48], [3.43, 6.66, 7.65], [5.39, 1.66, 8.86], [6.32, 7.02, 9.27], [2.7, 0.66, 5.53], [0.61, 7.17, 1.49], [7.26, 8.18, 4.42], [3.39, 1.33, 2.83], [6.34, 0.4, 3.79], [10.19, 8.1, 3.97], [10.21, 0.11, 6.25], [1.56, 8.52, 6.17], [1.87, 9.45, 3.36], [1.22, 1.89, 0.67], [7.01, 9.75, 10.09], [7.64, 3.52, 10.0], [1.49, 8.49, 9.25], [1.98, 5.07, 10.14], [10.23, 4.63, 0.62], [7.28, 10.37, 7.02], [9.14, 7.75, 6.57], [5.49, 6.08, 3.11], [4.4, 9.6, 8.05], [7.97, 2.28, 7.43], [5.38, 1.52, 6.05], [8.46, 5.29, 8.03], [5.89, 3.21, 3.34], [6.11, 7.03, 6.55], [4.44, 8.97, 5.03], [8.84, 1.65, 1.42], [2.82, 3.57, 7.7], [3.83, 4.11, 5.19], [7.91, 5.25, 5.13], [5.87, 4.37, 7.56], [3.47, 10.63, 0.22], [1.97, 0.83, 8.58]], "Zn": [[3.96, 4.96, 6.94], [4.29, 7.59, 2.23], [3.41, 2.19, 8.89], [2.31, 3.22, 5.71], [1.18, 0.96, 6.81], [10.45, 9.05, 5.67], [4.28, 10.51, 6.26], [7.22, 0.85, 5.45], [8.96, 0.44, 7.67], [6.55, 5.15, 9.54], [5.3, 10.27, 0.65], [4.23, 4.51, 3.36], [7.38, 8.61, 6.33], [1.23, 4.38, 8.49], [2.85, 9.98, 9.28], [3.69, 4.86, 0.39], [8.77, 6.96, 4.51], [4.97, 7.72, 8.08], [4.81, 1.79, 4.14], [7.2, 1.57, 2.54], [10.51, 9.27, 10.06], [1.2, 3.89, 0.81], [0.44, 1.5, 9.64], [5.8, 2.71, 10.68], [9.67, 6.37, 0.91], [10.59, 0.93, 1.74], [10.09, 1.88, 4.93], [6.03, 10.56, 8.59], [1.81, 6.98, 10.5], [8.12, 0.51, 0.01], [8.78, 3.51, 0.92], [2.01, 6.14, 2.38], [6.37, 9.38, 3.29], [5.45, 7.25, 4.7]]}}, "density": {"method": "The volume that VASP's r²SCAN+rVV10 gave after the learned potential's quench.", "known_error": "It was 4% from the measured density (root mean square) in 45 oxide glasses and dense films.", "g_per_cm3": 5.19}, "thermal_conductivity": {"method": "Calculated by the harmonic theory of Allen and Feldman, in r²SCAN+rVV10 without spin, by our plane-wave PAW DFT code. That relaxed the cell's atoms again at its volume, to 0.003 eV/Å, and found its force constants by perturbation theory, at 500 eV and Γ. They were interpolated to 4×4×4 wavevectors, with the long-ranged forces of the Born charges. A mode's diffusivity sums its couplings to the others by the heat flux, and we gave that sum's delta function a Gaussian's standard deviation of 0.95 meV, which is four spacings of the lower half of the modes. The modes have Bose–Einstein statistics, and the structure is frozen at every temperature. Anharmonicity, the long free paths of sound waves, any electrons' heat and a film's interfaces are left out.", "known_error": "It usually reads low, and it failed its check on films. For about 55 bulk oxide glasses at room temperature, it gave a median 0.8 of the measured value, and 0.65 to 1.1 for eight in ten. About a quarter of those were measured as diffusivities, which we multiplied by our own heat capacities. For 19 oxide and nitride films the median was 0.8 too, but that range was 0.5 to 1.6, and it predicted the changes between one laboratory's films no better than assuming none. In–Zn and In–Ga–Zn oxides read 0.45 to 0.75, and no oxide of Hf or Zr could be checked. Other temperatures are nearly unchecked, and the cold values can be much lower still, as Si₃N₄'s was at 100 K.", "cautions": ["Some of these results are doubtful; see the notes after them."], "at_300_k_w_per_m_k": 0.733, "along_x_y_and_z_at_300_k_w_per_m_k": [0.768, 0.707, 0.723], "by_temperature_w_per_m_k": {"100 K": 0.465, "150 K": 0.58, "200 K": 0.652, "250 K": 0.7, "300 K": 0.733, "400 K": 0.773, "500 K": 0.795, "600 K": 0.808}, "notes_on_the_results": {"cautions": ["In this cell, the Bragg reflections are near or over our limit for a glass, so there may be some crystalline order."]}}, "dielectric_response": {"method": "Perturbation theory in r²SCAN+rVV10 by our DFT code, on a shifted 2×2×2 mesh, with the ions' part from the harmonic modes at Γ. One soft mode can dominate that part in a cell.", "known_error": "These weren't themselves checked against measurements. In 356 oxide cells both constants were a median 2% above those of a method in VASP, whose static constant erred by about 25% against measured oxides. That one was 1.6 to 1.8 times too high for five of nine films with much La or Zr, and only 0.4 to 0.6 of the four highest measured constants, those of Nb₂O₅, SrTa₂O₆, LaLuO₃ and a bismuth borate.", "electronic_dielectric_constant": 3.89, "static_dielectric_constant": 11.5, "mean_born_charges_e": {"Ga": 2.79, "O": -1.99, "Zn": 2.06}}, "run_times": ["r²SCAN+rVV10 relaxation, perturbation theory with a field and Allen–Feldman sums in our DFT code (98 atoms): 654 s on 16 vCPUs (AMD EPYC)."]}